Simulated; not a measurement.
{"formula": "SrAg5Se4", "space_group": "Immm", "property": "optical response and colour of a metal", "method": {"name": "r²SCAN", "program": "dft", "known_error": "In our tests on 21 metals, its reflectance near 633 nm missed the measured one by 4 percentage points in the median, but by 19 to 28 in copper, TiN and AuAl₂, and in an earlier test by 38 in VN."}, "notes": ["The spectrum is that of independent particles, without local fields or spin–orbit coupling. The free electrons' damping isn't calculated, but taken as 0.1 eV. The transitions between bands are smeared by 0.1 eV, and their lifetimes, which would smooth peaks and dips, are left out.", "A reflectance is a flat surface's at normal incidence, and the colour is that of its mirror reflection in daylight. They and ε are means over polarisations. The film is free-standing and has that mean ε, and the sunlight is AM1.5G. The sphere is far smaller than the wavelength, and a value for a range is a mean over photon energy.", "r²SCAN puts the filled d bands of Ag too high, so any transitions from them begin too low, in a true metal by some tenths of an eV.", "The lowest plasmon is taken as the first energy at which ε₁ rises through zero with an ε₂ under 2, or under 5 if that zero is sharp. The strongest peak of energy loss can lie far higher. Over 8 eV ε₁ often grazes zero, so the plasmon can be many eV wide, and another zero could have counted. Its energy hasn't been tested against measurement."], "values": {"unscreened_plasma_energy_of_free_electrons_eV": 2.16, "least_unscreened_plasma_energy_over_polarisations_eV": 1.12, "polarisation_of_plasmon_and_onset": "along a", "lowest_plasmon_eV": 12.02, "interband_onset_eV": null, "reflectance_percent": {"450 nm": 23, "550 nm": 21, "633 nm": 18, "650 nm": 17}, "permittivity_at_633_nm": {"ε1": 5.5, "ε2": 2.0}, "interband_ε2": {"0.5 eV": 18, "0.75 eV": 6.5, "1 eV": 4.4, "1.25 eV": 2.8, "1.5 eV": 2.7, "2 eV": 2.0, "3 eV": 3.3, "5 eV": 7.7}, "colour_CIELAB": {"L*": 53, "a*": -4, "b*": -3, "C*": 5}, "sunlight_absorbed_by_an_opaque_piece_percent": 74, "daylight_through_a_10_nm_film_percent": 71, "width_of_hyperbolic_range_eV": 0.0, "absorption_of_a_small_sphere_in_water_um2_per_um3": {"400 to 700 nm": 7.2, "700 to 1350 nm": 11}, "mean_interband_ε2_from_800_to_2500_nm": 5.7}, "structure": {"cell": {"a": 4.237, "b": 7.877, "c": 14.479}, "sites": [["Ag", "2a", 0, 0, 0], ["Ag", "8l", 0, 0.2134, 0.3208], ["Sr", "2d", 0.5, 0, 0.5], ["Se", "4h", 0, 0.2836, 0.5], ["Se", "4j", 0.5, 0, 0.2814]], "relaxed_in": "r²SCAN", "starting_structure": "a calculated one from the Alexandria database"}, "ground_state": {"method": "r²SCAN", "program": "dft", "energy_above_hull_meV_per_atom": 68, "magnetic_order": "none"}, "notes_on_the_results": {"notes": ["The free electrons' plasma energy is 2.16 eV (2.8 along a, 2.2 along b and 1.1 along c). The plasmon is given for light polarised along a, where the crystal conducts best. That polarisation's ε₁ first rises through zero at 1.39 eV, but with an ε₂ of 2.8 that is too damped to count as a plasmon. With such a loss a zero counts only if its width is under a fifth of its energy, and this one's width is 0.64 eV. The lowest zero that is sharp, or has little loss, is the plasmon at 12.02 eV.", "Up to 8 eV, the mean ε₂ of the transitions between bands has a local peak of 8.0 at 4.0 eV. For light polarised along a, the ε₂ of the transitions between bands is already over 1 at 0.3 eV, the lowest energy that is looked at, so no onset is given. A clear window, in which it stays under 1 just above the plasmon, is looked for only where the plasmon lies under 5 eV.", "At 633 nm, depending on the polarisation, it reflects 13% along a, 18% along b and 21% along c, a contrast of 8 points.", "Between 0.5 and 5 eV, a small sphere of it in water absorbs with its most prominent peak at 1.20 eV, where its cross-section for each volume is 15 μm² per μm³ and ε is −2.2 + 4.3i for the polarisation that absorbs most. By 5 eV that cross-section has risen further, to 39. The sphere's plasmon needs ε₁ near −3.5 and a small ε₂.", "From 6.79 eV to 8 eV, the highest that is looked at, ε₁ is negative for one polarisation and positive for another, and that is the widest of several such stretches. But to count as hyperbolic it has to be larger in size than ε₂ in both, and no such range is 0.05 eV wide. Within that stretch it comes nearest at 7.08 eV, where ε is −0.46 + 4.9i along a, −0.41 + 5.7i along b and 0.71 + 4.9i along c."]}, "run_times": {"this_property": ["r²SCAN single point with independent-particle optics (10 atoms, 240 k-points, 60-point k-mesh for the optics, 158 bands, k·p interpolation between the k-points): 1.8 min on 4 vCPUs (AMD EPYC)."]}}